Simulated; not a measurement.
{"material": "amorphous Ta₅₄Ga₂₅Zr₂₁ oxide", "family": "optical oxide films and glasses", "design": {"base": "Ta", "second": "Zr", "second_percent": 21, "third": "Ga", "third_percent": 25, "fourth": null, "fourth_percent": 0}, "nominal_atomic_percent": {"Ga": 7.95, "O": 68.2, "Ta": 17.17, "Zr": 6.68}, "method": "One cell of this glass, which learned potentials quenched from the melt and DFT then relaxed. One cell's values scatter about the glass's. Springs kept the hot anions from pairing. So fast a quench leaves more disorder than a real glass has, and the composition may really crystallise or unmix. VASP then calculated the cells in r²SCAN+rVV10 at one k-point, without spin. A cell counts as relaxed if no force is over 0.15 eV/Å. A learned potential proposes how the ions follow a strain or a field, and directions in which it slides are pinned. That can leave one cell's modulus a fifth too high. The moduli are Voigt's averages, an upper bound. Neighbours are counted within 1.32 times the cation's usual distance to its three nearest anions, and their means are over the cations. The mean bond length averages each kind of bond's median. The formation energy is from the elements' crystals and molecules, whose runs had their own cutoff and k-meshes, with no correction. The electrons' responses are plain r²SCAN's. The spectrum is of independent electrons on a finer mesh, with the empty bands raised by HSE06's shift. Tauc's line is fitted where α is 30,000 to 200,000 per cm, and no gap is given where it ends well below the cells' lowest transitions. The index is at 633 nm, from ε∞ in a finite field, with that spectrum's dispersion.", "check_against_measurements": {"summary": "Against measurements on dense films and bulk glasses of oxides and oxynitrides, this method's mean error, and its root-mean-square error in a change, were: density 1% low and 5% (45 cases); Young's modulus 18% low and 21% (29 cases); index 1% high and 3% (34 cases); dielectric constant κ 3% low and 37% (76 cases); Tauc gap 13% low and 23% (31 cases, and 1 with no value). Over amorphous materials of all sorts, they were 1% high and 2% for 50 bond lengths, and 1% high and 13% for 53 coordination numbers. No formation energy or thermal conductivity was compared.", "properties": {"density": {"bar": "met", "least_change_taken_as_resolved": "12%"}, "Young's modulus": {"bar": "missed, with an error in a change of 21% (23% among films), against a bar of 11% and 64% for predicting no change", "least_change_taken_as_resolved": "26%"}, "refractive index": {"bar": "missed, with an error in a change of 4.1% among films, against a bar of 3.5% and 19% for predicting no change", "least_change_taken_as_resolved": "7%"}, "dielectric constant κ": {"bar": "missed, with an error in a change of 37% (45% among films), against a bar of 15% and 90% for predicting no change", "least_change_taken_as_resolved": "57%"}, "Tauc gap": {"bar": "missed, with an error in a change of 23%, against a bar of 9% and 39% for predicting no change", "least_change_taken_as_resolved": "26%"}, "mean bond length": {"bar": "missed, with an error in a change of 2.7% among films, against a bar of 2% and 22% for predicting no change", "least_change_taken_as_resolved": "4%"}, "mean coordination number": {"bar": "missed, with an error in a change of 13% (15% among films), against a bar of 10% and 69% for predicting no change", "least_change_taken_as_resolved": "17%"}}}, "atoms_in_the_cell": {"Ga": 7, "O": 67, "Ta": 17, "Zr": 7}, "density_g_per_cm3": 6.67, "youngs_modulus_gpa": 107.933, "mean_coordination": 5.548, "mean_bond_length_angstrom": 1.996, "formation_energy_ev_per_atom": -2.977, "bulk_modulus_gpa": 88.697, "shear_modulus_gpa": 41.603, "failures": [], "structure_from_the_learned_potential": {"cubic_cell_side_angstrom": 10.963, "positions_angstrom": {"Ga": [[10.809, 2.017, 4.465], [3.64, 7.625, 0.077], [8.659, 7.414, 10.938], [9.373, 5.646, 2.436], [7.22, 9.077, 4.288], [4.804, 10.918, 0.417], [5.448, 2.819, 0.815]], "O": [[10.963, 5.258, 3.359], [1.775, 4.827, 0.78], [10.146, 10.261, 7.508], [4.968, 1.565, 10.47], [5.136, 6.963, 10.142], [7.386, 3.759, 9.109], [9.06, 9.059, 3.797], [6.575, 3.072, 4.829], [4.05, 6.05, 7.503], [10.297, 7.525, 10.186], [1.835, 1.946, 0.479], [3.733, 6.951, 1.69], [6.202, 7.984, 3.055], [10.65, 0.295, 4.927], [7.327, 2.279, 0.192], [2.366, 6.596, 4.349], [4.435, 7.546, 5.274], [5.77, 4.589, 0.445], [0.534, 5.408, 9.073], [0.602, 8.804, 4.457], [0.88, 5.623, 6.441], [0.627, 3.344, 5.476], [3.312, 10.089, 5.713], [3.363, 8.924, 3.489], [9.033, 2.698, 4.819], [0.176, 0.315, 10.044], [5.07, 8.658, 7.516], [2.258, 7.081, 9.989], [9.692, 7.748, 6.239], [8.417, 0.458, 9.793], [6.02, 2.483, 2.562], [5.945, 2.424, 7.43], [0.329, 1.826, 7.542], [2.5, 3.985, 3.637], [5.913, 10.427, 4.132], [7.542, 8.687, 10.225], [0.938, 10.376, 1.971], [8.394, 4.048, 2.153], [3.595, 1.394, 7.56], [5.093, 5.327, 3.584], [2.274, 3.974, 7.912], [8.65, 5.859, 4.219], [7.066, 7.656, 5.628], [8.427, 1.697, 7.625], [7.956, 5.749, 10.506], [10.037, 3.075, 9.311], [0.775, 7.428, 1.515], [4.136, 3.882, 5.835], [9.046, 7.358, 1.783], [3.846, 3.12, 1.803], [6.673, 6.983, 8.37], [9.746, 1.9, 0.774], [8.274, 1.017, 2.736], [5.757, 10.633, 8.746], [10.195, 5.094, 0.681], [9.237, 4.7, 6.862], [2.799, 9.984, 8.658], [3.934, 0.128, 1.966], [2.025, 7.953, 6.902], [4.524, 9.24, 10.645], [9.57, 10.131, 1.106], [6.565, 10.665, 0.924], [8.041, 10.136, 5.761], [3.815, 1.501, 4.364], [6.741, 5.292, 6.466], [0.572, 2.218, 2.709], [4.815, 4.16, 8.997]], "Ta": [[4.622, 7.1, 3.312], [0.386, 0.824, 0.887], [7.795, 2.702, 3.325], [2.314, 8.375, 5.11], [2.002, 3.345, 1.788], [10.072, 0.849, 8.521], [3.994, 10.491, 7.542], [3.994, 3.238, 7.529], [4.162, 10.732, 3.774], [8.227, 0.447, 0.833], [1.244, 5.018, 4.643], [5.533, 6.858, 6.687], [8.528, 6.337, 5.934], [5.953, 8.64, 9.327], [0.58, 6.345, 10.918], [9.798, 9.726, 5.647], [6.18, 5.263, 9.762]], "Zr": [[4.601, 3.348, 3.901], [6.766, 1.575, 9.13], [10.599, 8.835, 2.431], [2.108, 6.276, 8.015], [8.874, 3.749, 10.752], [0.157, 3.855, 7.658], [7.651, 3.264, 6.579]]}}, "structure_relaxed_by_dft": {"cubic_cell_side_angstrom": 10.951, "positions_angstrom": {"Ga": [[10.809, 2.002, 4.466], [3.632, 7.623, 0.085], [8.658, 7.413, 10.911], [9.362, 5.623, 2.437], [7.216, 9.085, 4.282], [4.762, 10.933, 0.412], [5.46, 2.847, 0.804]], "O": [[0.021, 5.239, 3.338], [1.804, 4.839, 0.738], [10.132, 10.232, 7.508], [4.942, 1.591, 10.443], [5.136, 6.966, 10.143], [7.376, 3.747, 9.071], [9.053, 9.04, 3.792], [6.565, 3.081, 4.845], [4.057, 6.033, 7.51], [10.299, 7.528, 10.156], [1.835, 1.959, 0.459], [3.72, 6.924, 1.695], [6.183, 8.0, 3.052], [10.651, 0.278, 4.928], [7.307, 2.279, 0.186], [2.378, 6.592, 4.323], [4.413, 7.552, 5.277], [5.816, 4.62, 0.443], [0.528, 5.404, 9.066], [0.58, 8.787, 4.465], [0.897, 5.611, 6.436], [0.644, 3.339, 5.463], [3.292, 10.083, 5.703], [3.363, 8.921, 3.48], [9.029, 2.683, 4.842], [0.186, 0.32, 10.025], [5.079, 8.657, 7.508], [2.257, 7.08, 9.967], [9.687, 7.722, 6.233], [8.407, 0.462, 9.786], [6.02, 2.497, 2.568], [5.915, 2.406, 7.421], [0.316, 1.812, 7.491], [2.513, 3.979, 3.621], [5.903, 10.447, 4.13], [7.548, 8.696, 10.21], [0.944, 10.368, 1.992], [8.394, 4.02, 2.131], [3.545, 1.382, 7.561], [5.103, 5.332, 3.619], [2.263, 3.966, 7.938], [8.637, 5.811, 4.216], [7.055, 7.626, 5.608], [8.393, 1.665, 7.619], [7.98, 5.742, 10.437], [10.033, 3.045, 9.299], [0.797, 7.424, 1.511], [4.093, 3.882, 5.844], [9.045, 7.339, 1.777], [3.859, 3.133, 1.791], [6.653, 6.978, 8.371], [9.73, 1.89, 0.769], [8.257, 1.012, 2.74], [5.723, 10.631, 8.736], [10.198, 5.075, 0.67], [9.232, 4.679, 6.866], [2.772, 9.944, 8.657], [3.902, 0.157, 1.971], [2.034, 7.945, 6.892], [4.51, 9.237, 10.635], [9.562, 10.108, 1.108], [6.536, 10.683, 0.89], [8.03, 10.111, 5.76], [3.789, 1.518, 4.381], [6.742, 5.288, 6.492], [0.587, 2.213, 2.699], [4.804, 4.138, 9.014]], "Ta": [[4.611, 7.097, 3.315], [0.392, 0.825, 0.891], [7.79, 2.702, 3.346], [2.31, 8.368, 5.099], [2.009, 3.36, 1.768], [10.052, 0.852, 8.511], [3.967, 10.471, 7.54], [3.983, 3.219, 7.54], [4.145, 10.738, 3.781], [8.223, 0.449, 0.841], [1.261, 5.005, 4.637], [5.529, 6.863, 6.673], [8.524, 6.31, 5.936], [5.946, 8.64, 9.33], [0.588, 6.341, 10.899], [9.8, 9.697, 5.653], [6.181, 5.267, 9.716]], "Zr": [[4.596, 3.351, 3.904], [6.747, 1.552, 9.124], [10.594, 8.82, 2.428], [2.114, 6.269, 8.013], [8.864, 3.746, 10.731], [0.167, 3.842, 7.649], [7.634, 3.256, 6.599]]}}, "run_times": ["melt and quench on the learned potential PET-MAD-S 1.6 (with VASP's single points, to correct its pressure), 6 runs (98 to 104 atoms): 7,670 to 9,859 s each on 4 vCPUs (AMD EPYC).", "r²SCAN+rVV10 relaxation in VASP, 6 runs (98 to 104 atoms): 1,188 to 1,939 s each on 16 vCPUs (AMD EPYC, Intel Xeon).", "r²SCAN response to a field in VASP, 4 runs (101 to 104 atoms): 2,840 to 3,669 s each on 16 vCPUs (AMD EPYC).", "r²SCAN+rVV10 force constants in VASP, 4 runs (101 to 104 atoms): 1,334 to 1,664 s each on 16 vCPUs (AMD EPYC).", "r²SCAN+rVV10 elastic constants in VASP, 6 runs (98 to 104 atoms): 1,469 to 2,691 s each on 16 vCPUs (AMD EPYC, Intel Xeon).", "HSE06 levels in VASP, 4 runs (101 to 104 atoms): 306 to 417 s each on 16 vCPUs (AMD EPYC, Intel Xeon).", "r²SCAN optical spectrum in VASP, 4 runs (101 to 104 atoms): 675 to 1,784 s each on 16 vCPUs (AMD EPYC, Intel Xeon)."]}